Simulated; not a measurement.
{"material": "amorphous Zr₀.₉La₀.₁O₁.₆₇N₀.₁₉ on GaN", "family": "amorphous insulators on GaN and silicon carbide", "design": {"channel": "GaN", "host": "Zr", "guest": "La", "share": 0.1, "nitrogen": 0.1}, "what": "band alignment of amorphous Zr₀.₉La₀.₁O₁.₆₇N₀.₁₉ on GaN(0001)", "method": "The line-up is the mean of 10 stacks in r²SCAN, and the insulator's edges are the median of 6 vibrating cells in dielectric-dependent PBE0. All were quenched with the learned potential PET-MAD. The channel's edges are HSE06's, with spin–orbit coupling. The code is our DFT code, but for the channel's lattice and spin–orbit shift and the permittivity, which are VASP's. The interfaces are abrupt, with no interlayer. A stack has a gap if r²SCAN gives it over 0.3 eV at its one k-point. The others are averaged in, and the barriers are unsound if they are the majority. The optical permittivity is from r²SCAN in VASP.", "check_against_measurements": {"summary": "Barriers for holes were compared with 18 photoemission values from three groups, mostly of simple oxides on GaN. A change of insulator within one group's values was 0.63 eV off, against 1.03 eV for predicting no change, but among the metal oxides alone it was hardly better than predicting no change. Barriers for electrons failed the same check (1.6 eV off, no better than no change), and oxynitrides, the interface's own dipole and the other properties are unchecked.", "properties": {"barrier for holes": {"bar": "missed, with an error in a change of 0.63 eV, where 0.5 was allowed and predicting no change gives 1.03", "least_change_taken_as_resolved": "0.65 eV"}}, "failed": {"barrier for electrons": "an error in a change of 1.63 eV, against a bar of 0.50 and 1.60 for predicting no change"}}, "known_limit": "Against 12 measured cases on GaN and SiC, ten of this method's conduction edges were within about 0.8 eV, as often high as low. MgO's was about 3 eV too low, and that of an oxide of Al and Ti 1.5 eV too high. So a change in the barrier for electrons between insulators was no better than predicting none.", "caveats": ["By our own rule, a cell is partly crystallised if its cations' strongest Bragg peak is over half a perfect crystal's. Glassy ones have 0.15 to 0.4 of it, and some lie between.", "The hybrid's gaps of these glasses can miss those of real films by about 2 eV either way. Silica's is 9.9 eV against a measured 8.9 (Afanas'ev and Stesmans, 2000), and MgO's barriers on GaN are 2.3 eV for holes and 0.1 for electrons, against a measured 1.2 and 2.8 (Supardan and colleagues, 2019)."], "against_photoemission": "This very pair wasn't compared. In the check's ZrO₂ on GaN, the insulator's conduction edge over the channel's valence edge is 0.32 eV below one group's measured value, and the barrier for holes is 0.75 eV above one group's measured value. Nitrogen moves the valence edge, and this design may miss by another amount.", "percent_of_stacks_with_a_gap": 100.0, "channel_gap_ev": 3.154, "values": {"electron_barrier_ev": 1.246, "hole_barrier_ev": 0.504, "insulator_gap_ev": 4.904, "density_g_cm3": 5.375, "optical_permittivity": 4.677}, "standard_errors_of_sampling": {"electron_barrier_ev": 0.093, "hole_barrier_ev": 0.074, "insulator_gap_ev": 0.05, "density_g_cm3": 0.045, "optical_permittivity": 0.049}, "partly_crystallised_but_counted_with_the_rest": {"stacks": "1 of 10", "cells_of_the_glass": "0 of 6"}, "definitions": "The barrier for holes is the channel's valence edge less the insulator's, and that for electrons is the insulator's conduction edge less the channel's. By our own rule, the glass's valence edge passes over one filled level for every 20 anions, which in oxides usually puts it 0.2 to 0.7 eV under the highest, and with nitrogen can put it further. Its conduction edge passes over up to as many empty levels that are spread over fewer than ten atoms.", "run_times": ["r²SCAN and HSE06 on the channel's crystal in our DFT code (4 atoms): 11 s on 16 vCPUs (Intel Xeon).", "melt, quench and vibrations of the glass with PET-MAD, 6 runs (100 atoms): 1,982 to 2,131 s each on 4 vCPUs (AMD EPYC).", "r²SCAN relaxation of the glass in our DFT code, 6 runs (100 atoms): 198 to 574 s each on 16 vCPUs (AMD EPYC, Intel Xeon).", "levels of the glass in our DFT code, once with HSE06 and twice with dielectric-dependent PBE0, 6 runs (100 atoms): 245 to 696 s each on 16 vCPUs (AMD EPYC, Intel Xeon).", "melt and quench of the insulator on the channel with PET-MAD, 10 runs (282 atoms): 666 to 2,297 s each on 16 vCPUs (AMD EPYC, Intel Xeon).", "r²SCAN relaxation of the stack in our DFT code, 10 runs (372 atoms): 451 to 1,053 s each on 16 vCPUs (AMD EPYC, Intel Xeon)."]}